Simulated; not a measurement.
{"formula": "Sr2Zr3O8", "space_group": "C2/m", "property": "dielectric response", "method": {"name": "r²SCAN perturbation theory, at 0 K", "program": "dft", "known_error": "In our tests against measurements, in r²SCAN, electronic permittivities under 5, in transition metals' compounds, were typically 10% off (4 crystals), and static ones under 20 were 4% off (85, mostly measured at room temperature)."}, "notes": ["The indices and the reflectance, at normal incidence, hold well below the gap and above the vibrations, and the polarisability is by Clausius and Mossotti's relation. A single permittivity is a mean over directions, and the single index and the reflectance follow from the mean electronic permittivity. The principal indices are listed lowest first, and the birefringence is their spread.", "Tensors have x along a and y in the plane of a and b, and a Born tensor is that of the atom at its site's listed position, with a row for each direction of the field. An element's sites are numbered in the structure's order.", "The listed frequencies are harmonic, at Γ and transverse, with each degenerate set given once. Stability away from Γ wasn't calculated.", "The remaining notes are on the crystal's structure and ground state.", "The gap in r²SCAN is typically 20 to 30% too narrow, by our tests."], "structure": {"cell": {"a": 11.857, "b": 6.581, "c": 5.492, "beta": 110.93}, "sites": [["Sr", "4i", 0.2801, 0, 0.842], ["Zr", "2a", 0, 0, 0], ["Zr", "4h", 0, 0.2631, 0.5], ["O", "4i", 0.0966, 0, 0.4079], ["O", "4i", 0.3972, 0, 0.5465], ["O", "8j", 0.1037, 0.2163, 0.8916]], "relaxed_in": "r²SCAN", "starting_structure": "a guess, made by putting other elements into a structure that a learned potential had relaxed, and scaling its cell"}, "values": {"static_permittivity": 15.9, "electronic_permittivity": 3.65, "ionic_permittivity": 12.3, "refractive_index": 1.91, "principal_refractive_indices": [1.787, 1.958, 1.98], "birefringence": 0.194, "reflectance_below_the_gap": 0.098, "electronic_polarisability_Å3_per_formula_unit": 22.4, "static_permittivity_tensor": [[11.3, 0, -3.2], [0, 19.8, 0], [-3.2, 0, 16.6]], "electronic_permittivity_tensor": [[3.24, 0, -0.17], [0, 3.92, 0], [-0.17, 0, 3.78]], "born_charges_e": [{"site": "Sr", "mean": 2.57, "tensor": [[3.04, 0, 0.27], [0, 2.27, 0], [0.37, 0, 2.39]]}, {"site": "Zr1", "mean": 4.94, "tensor": [[4.26, 0, -1.65], [0, 4.68, 0], [-2.18, 0, 5.87]]}, {"site": "Zr2", "mean": 4.66, "tensor": [[2.86, 0, -0.24], [0, 6.17, 0], [-0.12, 0, 4.95]]}, {"site": "O1", "mean": -2.49, "tensor": [[-1.75, 0, 0.15], [0, -2.72, 0], [0.2, 0, -3.0]]}, {"site": "O2", "mean": -2.35, "tensor": [[-2.18, 0, 0.45], [0, -3.52, 0], [0.43, 0, -1.35]]}, {"site": "O3", "mean": -2.43, "tensor": [[-2.05, -0.57, 0.1], [-0.63, -2.27, 0.43], [0.1, 0.41, -2.96]]}], "infrared_active_frequencies_cm-1": [128, 131, 145, 172, 193, 252, 281, 289, 291, 306, 355, 421, 438, 454, 467, 514, 545, 622], "permittivity_that_each_adds": [0.01, 0.07, 0.05, 1.44, 1.56, 3.02, 0.31, 0.58, 2.87, 0.63, 0.03, 0.47, 0.28, 0.61, 0.01, 0.18, 0.13, 0.02], "other_optical_frequencies_cm-1": [106, 138, 145, 156, 209, 218, 253, 325, 350, 362, 412, 413, 434, 484, 514, 539, 635, 646], "highest_polar_longitudinal_frequency_cm-1": 669}, "ground_state": {"method": "r²SCAN", "program": "dft", "energy_above_hull_meV_per_atom": 62, "magnetic_order": "none"}, "notes_on_the_results": {"notes": ["Of the 12.3 that the ions add to the mean permittivity, 3.02 comes from the vibration at 252 cm⁻¹ (kinetic energy 65% O and 34% Zr), 2.87 from that at 291 cm⁻¹ (72% O and 28% Zr) and 1.56 from that at 193 cm⁻¹ (65% Zr, 20% O and 15% Sr). The lowest vibration that adds 0.1 or more is at 172 cm⁻¹ (63% Sr, 26% O and 12% Zr), and adds 1.44. The polar vibrations' mean frequency, weighted by what each adds and taken over inverse squares, is 247 cm⁻¹.", "The lowest optical vibration's kinetic energy is 61% Zr and 35% Sr, and the highest one's 99% O.", "The structure's symmetry forbids piezoelectricity."]}, "run_times": {"this_property": ["r²SCAN DFPT Γ-point phonons, permittivity and Born charges with their ground state (13 atoms, 48 k-points, further k-points of its own for the field's response): 20 s on 16 vCPUs (AMD EPYC)."]}}